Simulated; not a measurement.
{"title": "Selective deposition: binding and first reactions of MoF₆ [molybdenum hexafluoride] on bare Ru(10-10)", "notation": "A star marks what is bound to the surface.", "series": [{"series": "Selective deposition: MoF₆ [molybdenum hexafluoride] on each surface", "what_changes": "the surface"}, {"series": "Selective deposition: each precursor on bare Ru(10-10)", "what_changes": "the precursor"}], "method": {"slab": "The slab was cut from the bulk crystal, with 8 atomic layers. The lowest 4 are held at the bulk's places. For this record DFT relaxed all but the 32 held atoms of the slab's 64 (Ru₆₄), in a periodic cell of 10.79 by 10.07 Å at 122° (0.92 nm²) that is 25 Å high.", "dft": "Plane-wave PAW DFT, with a cutoff of 570 eV (around which the plane waves fade out), a 3×3 mesh of k-points centred on Γ, Gaussian smearing of 0.2 eV and a dipole correction. Each gas is one molecule in a box, at the same cutoff. Structures were converged on r²SCAN+rVV10's own forces, to 0.03 eV/Å unless a doubt says otherwise, by our optimiser, in which a learned potential only chooses the next point. Each energy is then a single point with a search for lower electronic states, magnetic ones included. That search keeps the slab's magnetic order. The values in optB88-vdW, rev-vdW-DF2 and RPBE are such single points on r²SCAN+rVV10's structures, and not those methods' own minima or saddles. RPBE has no dispersion term, so can put a state that dispersion binds, as it does a large adsorbed molecule, far too high.", "search_for_poses": "Poses of the whole molecule were proposed by the learned potential PET-MAD-S 1.6.0 and another learned potential, from 240 starts and by brief heating. DFT relaxed 4 of the lowest. The bound state is the lowest that stayed whole, of those and of the reactions' own starts, and a lower one may exist.", "search_for_reactions": "The sorts of reaction were chosen by rule, from the molecule's groups and the face's sites. Each was searched with the potential PET-MAD (PET-MAD-S 1.6, learned from r²SCAN without spin), with D3(BJ) added, from many docked starts at a few sites of each kind and from the lowest poses, by climbing from half-made bonds and by driving them. DFT followed the likeliest paths of the likeliest sorts, going by their tops and by how firmly their products are held. A product is its own path's, and a lower one may lie at another site. A saddle has a negative curvature in DFT, and was followed down on both sides. No barrier was searched for between the gas, the bound state and a path's own start. A lower path, or another reaction altogether, may exist.", "warnings": "The optimiser's points go through the program's interface for dynamics, which can warn of a trajectory's energy whenever the search jumps to an unrelated structure. A real change of electronic state at a given structure shows against its single point, and is then listed as a doubt.", "states": "All of these are r²SCAN+rVV10's, unless a key names another method. An atom's number is its place in the cell, and a bonded neighbour is any atom within about 1.3 times the sum of the covalent radii, which at a saddle can be a mere contact. Energies count from the surface before the step, with any arriving gas far away. An imaginary wavenumber is from DFT's curvature along a direction that the optimiser's model gave, so its size is a lower limit. Atoms' moments are Hirshfeld's. Where a molecule has no bound empty level, its LUMO is a state of its box. A d band's centre is taken from 10 eV below the Fermi level to 5 eV above. The dipole is the whole cell's, and is positive where its positive end is on top. Lists of vibrations hold the other atoms still, and so can give a smaller imaginary one. Positions are those of the molecule and the atoms that hold it, with the vacuum along +z."}, "known_errors": ["This method's transition states missed our check against measurements: r²SCAN+rVV10 put 18 of 19, mostly of small molecules on silicon and metals, lower against the gas than experiments do, and was off by 0.38 eV on average (76% of their mean size, or 3.7 decades in a rate at 250 °C), and rev-vdW-DF2 by 0.30 eV (59%). A second check judged r²SCAN+rVV10's mean errors by pass marks that we fixed beforehand. Its measurements are mostly of small molecules, and its desorptions mostly of weakly bound ones, near 200 K. The 55 free-energy barriers to desorption from metals were 22% off, mostly too high, which passes, but is no better than guessing one value for all (rev-vdW-DF2 was 30% off, mostly too low, and misses). Without Au and Ag r²SCAN+rVV10's error is 32%, which would miss. The 31 on bare oxides and graphite were 18% off, which passes (rev-vdW-DF2 was 29% off, and misses). The 20 prefactors of desorption were 1.5 decades off, mostly too high, which only just passes, but is no better than guessing one value for all. The 16 free-energy barriers to a first reaction on metals were 26% off, mostly too low, which misses (rev-vdW-DF2 was 26% off, mostly too low, and misses). The 14 free-energy barriers to a layer's decomposition on metals were 51% off, mostly too high, which misses, and is no better than guessing one value for all (rev-vdW-DF2 was 50% off, and misses). The worst was four times too high, in a perfect layer that left its fragments no free site, and 3 more layers gave no value. The 10 chances that a precursor reacts at a collision were 4.2 decades off, too high in 8, which misses, and is no better than guessing one value for all (rev-vdW-DF2 was 4.0 decades off, too high in 8, and misses). About half of those references are our estimates from the dose that saturates a face, whereas the calculation is for its best site. The 12 chances that H₂ or CH₄ reacts at a collision with a metal were 1.6 decades off, too high in 12, which passes (rev-vdW-DF2 was 1.0 decades off, too high in 10, and passes). The 43 full layers' densities were 27% off, which misses. On metals the outcome was right for 42 of 43 molecules that react on heating, and 18 of 27 that leave whole, which misses. Another 5 of its slowest cases hadn't ended. No rate was checked for a precursor of Mo, Ru or Hf, on a native oxide, or for any precursor on a layer.", "In r²SCAN+rVV10, 39 bound states moved by 0.02 eV on average (1% of the binding), and by 0.2 eV at most. The tops of 34 fastest reactions moved by 0.11 eV (11% of the barrier): four were lower by 0.1 to 0.5 eV, and three were higher, the worst by 0.8 and 1.2 eV. Once a slower reaction's top fell by 0.5 eV, which made it the fastest. Both searches share their potentials and their rules for sites, so they can miss the same path.", "Outside the rates, energies are electronic ones, extrapolated to no smearing, with no zero-point, thermal or entropy terms and no spin–orbit coupling. They hold for this slab and coverage, and the slab's size wasn't varied for this case.", "The face is one ideal slab, without steps, defects or impurities other than any that its description names, and it carries one such molecule in each cell.", "These are calculated steps on ideal slabs, and no forecast of whether or where a film grows, even where the methods agree. A rule that we built on such steps called 22 of 50 published cases of selective deposition rightly (44%), where always saying “no selectivity” gets 25."], "doubts": ["Some of these results are doubtful; see the notes after them."], "binding": {"value": {"quantity": "adsorption energy, which is negative where it binds. With its sign turned it's the barrier to desorption, if none lies in the way of adsorption", "eV": {"r²SCAN+rVV10": -3.35, "optB88-vdW": -2.82, "rev-vdW-DF2": -2.74, "RPBE": -1.14}, "agreement": "The slab's 3 methods with dispersion agree on the sign, and span 0.61 eV, or 18% of r²SCAN+rVV10's value. RPBE, without dispersion, has the same sign as r²SCAN+rVV10."}, "relaxed_poses_above_the_lowest_in_r²SCAN+rVV10_eV": "0.00, 0.00, 0.01, 0.01. These are the relaxations' own energies, before any search for a lower magnetic state.", "held_by": "4 bonds between its Mo and the face's Ru and 4 bonds between its F and the face's Ru", "shortest_distances_Å": {"its Mo to the face's Ru": 2.69, "its F to the face's Ru": 2.04}, "its_most_stretched_bond": "Mo–F, by 16%", "states": {"the surface alone": {"bonded_neighbours_Å": {"Ru53": "10 Ru at 2.61 to 2.70", "Ru59": "8 Ru at 2.60 to 2.70"}, "bader_charges_e": {"Ru53": -0.03, "Ru59": -0.05}, "moments_muB": {"cell": 0.0, "Ru53": 0.0, "Ru59": -0.77}, "work_function_eV": 4.86, "d_band_centres_from_the_fermi_level_eV": {"Ru53": -1.85, "Ru59": -1.68}, "cell's_moment_by_method_muB": {"r²SCAN+rVV10": 0.0, "rev-vdW-DF2": 0.0, "optB88-vdW": 0.0, "RPBE": 0.0}, "dipole_e_Å": 0.01}, "the free molecule": {"bonded_neighbours_Å": {"Mo65": "F70 1.83, F71 1.83, F67 1.83, F69 1.83, F68 1.83, F66 1.83", "F66": "Mo65 1.83"}, "bader_charges_e": {"Mo65": 3.25, "F66": -0.54}, "homo_lumo_gap_eV": {"r²SCAN+rVV10": 4.87}}, "the bound molecule": {"bonded_neighbours_Å": {"Ru53": "10 Ru at 2.59 to 2.75, Mo65 2.69", "Ru59": "F66 2.04, 8 Ru at 2.59 to 2.72", "Mo65": "F70 1.87, F68 1.90, F69 2.04, F67 2.04, F71 2.12, F66 2.13, Ru53 2.69, Ru60 2.80, Ru61 2.81, Ru55 3.20", "F66": "Ru59 2.04, Mo65 2.13"}, "bader_charges_e": {"Ru53": -0.02, "Ru59": 0.24, "Mo65": 2.32, "F66": -0.64, "sum over the atoms from the gas": -1.39}, "moments_muB": {"cell": -0.21, "Ru53": 0.01, "Ru59": -0.27, "Mo65": -0.02, "F66": -0.01}, "work_function_eV": 6.33, "dipole_e_Å": -0.73}}, "vibrations": {"method": "r²SCAN+rVV10, harmonic, with imaginary wavenumbers written as negative", "moving_atoms": "F6Mo", "zero_point_energy_less_the_reactants_eV": 0.01, "wavenumbers_per_cm": [655, 559, 472, 449, 433, 396, 385, 371, 348, 335, 315, 261, 241, 237, 193, 181, 179, 104, 102, 71, 69]}, "positions_Å": "Ru53 4.02 13.82 12.97; Ru58 2.70 11.68 13.76; Ru59 2.70 15.96 13.76; Ru60 5.41 11.76 13.73; Ru61 5.41 15.87 13.73; Mo65 4.81 13.82 15.54; F66 3.07 15.04 15.54; F67 5.33 11.86 15.80; F68 6.69 13.82 15.83; F69 5.33 15.78 15.80; F70 4.36 13.82 17.35; F71 3.07 12.60 15.54"}, "notes_on_the_binding": ["In optB88-vdW the atoms' moments differ much from r²SCAN+rVV10's in the surface alone and the bound molecule.", "In rev-vdW-DF2 the atoms' moments differ much from r²SCAN+rVV10's in the surface alone and the bound molecule.", "In RPBE the atoms' moments differ much from r²SCAN+rVV10's in the surface alone and the bound molecule."], "reactions": [{"sort": "scission of its Mo–F bond", "equation": "MoF₆ → MoF₅* + F*", "reacting_bonds": {"where_the_path's_search_began": "with the molecule's Mo brought to a Ru atom bonded to eight Ru, and its F to a Ru atom bonded to eight Ru", "bonds_to_break": ["Mo65–F66"], "pairs_that_the_search_drew_together": ["Mo65–Ru62", "F66–Ru60"]}, "outcome": "One saddle was found on the path. The product has a lower form, which a learned potential found and DFT relaxed, and the way to it wasn't calculated. The reaction energy is that form's.", "values": [{"quantity": "barrier, from the bound molecule to the highest saddle", "eV": {"r²SCAN+rVV10": 0.21, "optB88-vdW": 0.17, "rev-vdW-DF2": 0.16, "RPBE": 0.02}, "agreement": "The slab's 3 methods with dispersion span 0.05 eV, or 24% of r²SCAN+rVV10's value."}, {"quantity": "energy of the highest saddle, from the reactants apart", "eV": {"r²SCAN+rVV10": -3.14, "optB88-vdW": -2.65, "rev-vdW-DF2": -2.58, "RPBE": -1.12}, "agreement": "The slab's 3 methods with dispersion agree on the sign, and span 0.56 eV, or 18% of r²SCAN+rVV10's value. RPBE, without dispersion, has the same sign as r²SCAN+rVV10."}, {"quantity": "reaction energy with all the products on the surface, from the reactants apart", "eV": {"r²SCAN+rVV10": -3.92, "optB88-vdW": -3.3, "rev-vdW-DF2": -3.2, "RPBE": -1.77}, "agreement": "The slab's 3 methods with dispersion agree on the sign, and span 0.72 eV, or 18% of r²SCAN+rVV10's value. RPBE, without dispersion, has the same sign as r²SCAN+rVV10."}], "notes": ["optB88-vdW's values are less sure, since the program warned of the path's end and the settled product (unconfirmed state).", "In optB88-vdW the atoms' moments differ much from r²SCAN+rVV10's in the surface before the step, the path's start, the saddle, the path's end and the settled product.", "rev-vdW-DF2's values are less sure, since the program warned of the path's end and the settled product (unconfirmed state).", "In rev-vdW-DF2 the atoms' moments differ much from r²SCAN+rVV10's in the surface before the step, the path's start, the saddle, the path's end and the settled product.", "RPBE's values are less sure, since the program warned of the path's end and the settled product (unconfirmed state).", "In RPBE the atoms' moments differ much from r²SCAN+rVV10's in the surface before the step, the path's start, the saddle, the path's end and the settled product."], "states": [{"state": "the path's start", "is": "a minimum", "energy_eV": -3.35, "lengths_Å": {"Mo65–F66": 2.13, "Mo65–Ru62": 2.81, "F66–Ru60": 2.04}, "bonded_neighbours_Å": {"Ru60": "F66 2.04, 8 Ru at 2.59 to 2.72", "Ru62": "F71 2.07, 8 Ru at 2.57 to 2.71, Mo65 2.81", "Mo65": "F70 1.87, F67 1.90, F69 2.04, F71 2.04, F68 2.13, F66 2.13, Ru55 2.70, Ru63 2.81, Ru62 2.81, Ru49 3.21", "F66": "Ru60 2.04, Mo65 2.13"}, "bader_charges_e": {"Ru60": 0.24, "Ru62": 0.16, "Mo65": 2.32, "F66": -0.64, "sum over the atoms from the gas": -1.39}, "moments_muB": {"cell": 0.21, "Ru60": 0.26, "Ru62": -0.11, "Mo65": 0.02, "F66": 0.01}, "work_function_eV": 6.33, "dipole_e_Å": -0.73, "other_bonds_since_the_reactants": "Ru49–Mo65, Ru55–Mo65, Ru61–F68, Ru62–F71, Ru63–Mo65 and Ru63–F69 formed"}, {"state": "the saddle", "is": "a saddle", "energy_eV": -3.14, "lengths_Å": {"Mo65–F66": 2.98, "Mo65–Ru62": 2.92, "F66–Ru60": 1.9}, "imaginary_wavenumber_per_cm": 63, "bonded_neighbours_Å": {"Ru60": "F66 1.90, 8 Ru at 2.55 to 2.76", "Ru62": "F71 2.09, 8 Ru at 2.56 to 2.76, Mo65 2.92", "Mo65": "F70 1.86, F67 1.88, F71 2.00, F69 2.01, F68 2.08, Ru63 2.66, Ru55 2.72, Ru62 2.92, Ru49 3.11", "F66": "Ru60 1.90"}, "bader_charges_e": {"Ru60": 0.34, "Ru62": 0.16, "Mo65": 2.26, "F66": -0.6, "sum over the atoms from the gas": -1.42}, "moments_muB": {"cell": 0.14, "Ru60": 0.17, "Ru62": -0.13, "Mo65": 0.03, "F66": 0.01}, "work_function_eV": 6.3, "dipole_e_Å": -0.71, "other_bonds_since_the_reactants": "Ru49–Mo65, Ru55–Mo65, Ru61–F68, Ru62–F71, Ru63–Mo65 and Ru63–F69 formed"}, {"state": "the path's end", "is": "a minimum", "energy_eV": -3.76, "lengths_Å": {"Mo65–F66": 5.3, "Mo65–Ru62": 2.8, "F66–Ru60": 2.11}, "bonded_neighbours_Å": {"Ru60": "F66 2.11, 8 Ru at 2.59 to 2.73", "Ru62": "F71 2.13, 8 Ru at 2.55 to 2.73, Mo65 2.80", "Mo65": "F70 1.86, F71 2.02, F68 2.02, F67 2.08, F69 2.08, Ru49 2.62, Ru63 2.79, Ru62 2.80, Ru55 3.29", "F66": "Ru58 2.09, Ru60 2.11"}, "bader_charges_e": {"Ru60": 0.27, "Ru62": 0.14, "Mo65": 2.11, "F66": -0.64, "sum over the atoms from the gas": -1.72}, "moments_muB": {"cell": 0.98, "Ru60": 0.74, "Ru62": -0.29, "Mo65": 1.04, "F66": 0.0}, "work_function_eV": 6.43, "dipole_e_Å": -0.78, "other_bonds_since_the_reactants": "Ru49–Mo65, Ru55–Mo65, Ru57–F69, Ru58–F66, Ru62–F71, Ru63–Mo65, Ru63–F68 and Ru64–F67 formed"}, {"state": "the settled product", "bonded_neighbours_Å": {"Ru60": "F66 2.09, 8 Ru at 2.59 to 2.73", "Ru62": "F71 2.07, 8 Ru at 2.59 to 2.73", "Mo65": "F70 1.87, F69 2.02, F68 2.02, F71 2.07, F67 2.07, Ru49 2.64, Ru63 2.67, Ru57 2.67", "F66": "Ru60 2.09, Ru58 2.10"}, "bader_charges_e": {"Ru60": 0.25, "Ru62": 0.23, "Mo65": 2.12, "F66": -0.64}, "moments_muB": {"cell": 0.54, "Ru60": 0.59, "Ru62": -0.25, "Mo65": 0.96, "F66": 0.0}, "work_function_eV": 6.41, "dipole_e_Å": -0.77}], "vibrations_at_its_top": {"method": "r²SCAN+rVV10, harmonic, with imaginary wavenumbers written as negative", "moving_atoms": "F6Mo", "zero_point_energy_less_the_reactants_eV": -0.02, "wavenumbers_per_cm": [657, 592, 523, 497, 459, 410, 371, 353, 336, 284, 258, 226, 200, 175, 150, 145, 124, 88, 73, 60, -58]}, "positions_Å": {"the saddle": "Ru60 -0.03 3.13 13.77; Ru61 0.00 7.45 13.76; Ru62 2.73 3.26 13.74; Ru63 2.71 7.39 13.72; Mo65 2.29 5.51 15.55; F66 -0.11 3.75 15.57; F67 4.13 5.45 15.92; F68 0.44 6.47 15.52; F69 2.70 7.47 15.80; F70 1.72 5.44 17.32; F71 2.48 3.54 15.80", "the settled product": "Ru57 5.41 7.38 13.76; Ru58 -2.65 3.17 13.74; Ru60 -0.05 3.17 13.74; Ru62 2.68 3.20 13.79; Ru63 2.69 7.38 13.76; Ru64 5.41 3.20 13.79; Mo65 4.05 5.89 15.51; F66 -1.35 3.21 15.38; F67 5.37 4.30 15.53; F68 2.69 7.35 15.85; F69 5.40 7.35 15.85; F70 4.05 5.58 17.36; F71 2.73 4.30 15.54"}}], "rates": {"about": "Rates are by transition-state theory, from each named method's energies on r²SCAN+rVV10's structures, with a value for each temperature. The spread is the range of the methods' logarithms. rev-vdW-DF2 and optB88-vdW are close kin, so their agreement shows little. Gases are ideal, with their translation, rigid rotation, symmetry number and spin. Calculated vibrations are r²SCAN+rVV10's harmonic ones, of the whole molecule and of the surface's light atoms that it engages. A small imaginary one counts as real, and any under 50 cm⁻¹ is raised to that. Every site is taken to cover 0.2 nm², to match the calculated one, to ignore its neighbours and to trap each molecule that strikes it while it's empty. Desorption follows from that by detailed balance. “At once” marks a constant over kT/h, about 10¹³ s⁻¹, where this theory fails and no spread is given. A reaction's rate is how fast an unreacted site is converted for good, if that were its only reaction. A product can fall back until its by-product leaves, or until a further step uses it up, which is assumed to take a second. Only the time that a site spends unreacted is counted, so a rate can exceed that step's. The rate includes the wait for a molecule, so it can't exceed the collisions, and methods that all reach that limit may still differ on the barrier. Tunnelling, other conformers and a weakly bound molecule's free gliding are left out, so the spread isn't the whole error. These are single steps on an ideal face, and not rates of growth.", "celsius": [150, 250, 350, 450], "gas_pressure_Pa": 10, "log10_collisions_with_a_site_per_second": [4.2, 4.2, 4.2, 4.1], "the_whole_molecule": {"vibrations": "calculated", "entropy_of_adsorption_J_per_mol_K_at_250_C_and_1_bar": -184, "desorption": {"log10_prefactor_per_second_at_250_C": 17.6, "arrhenius_activation_energy_eV_at_250_C": {"r²SCAN+rVV10": 3.26, "rev-vdW-DF2": 2.66, "optB88-vdW": 2.74}, "log10_rate_constant_per_second": {"r²SCAN+rVV10": [-21.3, -13.8, -8.8, -5.2], "rev-vdW-DF2": [-14.1, -8.0, -3.9, -1.0], "optB88-vdW": [-15.0, -8.8, -4.6, -1.5], "spread": [7.2, 5.8, 4.9, 4.2]}}, "log10_share_of_sites_taken_if_it_did_not_react": {"r²SCAN+rVV10": [0.0, 0.0, 0.0, 0.0], "rev-vdW-DF2": [0.0, 0.0, 0.0, 0.0], "optB88-vdW": [0.0, 0.0, 0.0, 0.0], "spread": [0.0, 0.0, 0.0, 0.0]}}, "reactions": [{"equation": "MoF₆ → MoF₅* + F*", "vibrations": "calculated", "over_its_transition_state_from_the_bound_molecule": {"log10_prefactor_per_second_at_250_C": 13.3, "arrhenius_activation_energy_eV_at_250_C": {"r²SCAN+rVV10": 0.21, "rev-vdW-DF2": 0.16, "optB88-vdW": 0.17}, "log10_rate_constant_per_second": {"r²SCAN+rVV10": [10.8, 11.2, 11.6, 11.8], "rev-vdW-DF2": [11.4, 11.8, 12.0, 12.2], "optB88-vdW": [11.3, 11.7, 11.9, 12.1], "spread": [0.6, 0.6, 0.4, 0.4]}}, "log10_reverse_rate_constant_per_second": {"r²SCAN+rVV10": [3.0, 4.8, 6.0, 6.9], "rev-vdW-DF2": [4.9, 6.3, 7.3, 8.0], "optB88-vdW": [4.6, 6.1, 7.1, 7.8], "spread": [1.9, 1.5, 1.3, 1.1]}, "log10_chance_that_a_colliding_molecule_reacts_before_it_leaves": {"r²SCAN+rVV10": [0.0, 0.0, 0.0, 0.0], "rev-vdW-DF2": [0.0, 0.0, 0.0, 0.0], "optB88-vdW": [0.0, 0.0, 0.0, 0.0], "spread": [0.0, 0.0, 0.0, 0.0]}, "log10_rate_per_site_per_second": {"r²SCAN+rVV10": [4.2, 4.2, 4.1, 4.1], "rev-vdW-DF2": [4.2, 4.2, 4.1, 3.9], "optB88-vdW": [4.2, 4.2, 4.1, 3.9], "spread": [0.0, 0.0, 0.0, 0.2]}}]}, "notes_on_the_results": {"doubts": ["In r²SCAN+rVV10 this slab is slightly lower with weak magnetic moments, which are probably an artefact of the functional."]}, "run_times": ["placing of the adsorbate's starts, by geometry alone: 3 s on 4 vCPUs (Intel Xeon).", "relaxations with a learned potential, and not DFT, 2 runs (71 atoms): 3 to 23 s each on one shared H100.", "anneals by molecular dynamics, and relaxations with a learned potential, and not DFT, 2 runs (71 atoms): 29 to 44 s each on one shared H100.", "search for poses with the learned potential PET-MAD-S 1.6.0 and D3 (71 atoms): 549 s on 16 vCPUs (Intel Xeon).", "r²SCAN+rVV10 relaxation, with the learned potential PET-MAD choosing the steps, 7 runs (64 to 71 atoms): 223 to 3,079 s each on 16 vCPUs (AMD EPYC, Intel Xeon).", "r²SCAN+rVV10 single point, with a search for lower electronic states, 7 runs (64 to 71 atoms): 627 to 3,319 s each on 16 vCPUs (AMD EPYC, Intel Xeon).", "r²SCAN+rVV10 relaxation of a molecule in the DFT code, with the learned potential PET-MAD choosing the steps (7 atoms): 32 s on 8 vCPUs (AMD EPYC).", "r²SCAN+rVV10 single point of a molecule in the DFT code, with a search for lower electronic states (7 atoms): 32 s on 8 vCPUs (AMD EPYC).", "search for the step's paths with the learned potential PET-MAD and D3(BJ) (71 atoms): 3,705 s on 16 vCPUs (AMD EPYC).", "r²SCAN+rVV10 search for saddles and their ends in the DFT code, with the learned potential PET-MAD choosing the steps (71 atoms): 6,938 s on 32 vCPUs (AMD EPYC).", "rev-vdW-DF2 single point, with a search for lower electronic states, 3 runs (64 to 71 atoms): 673 to 891 s each on 16 vCPUs (AMD EPYC, Intel Xeon).", "optB88-vdW single point, with a search for lower electronic states, 3 runs (64 to 71 atoms): 790 to 1,086 s each on 16 vCPUs (Intel Xeon).", "RPBE single point, with a search for lower electronic states, 3 runs (64 to 71 atoms): 343 to 820 s each on 16 vCPUs (AMD EPYC).", "rev-vdW-DF2 single point of a molecule in the DFT code, with a search for lower electronic states (7 atoms): 16 s on 8 vCPUs (AMD EPYC).", "optB88-vdW single point of a molecule in the DFT code, with a search for lower electronic states (7 atoms): 19 s on 8 vCPUs (AMD EPYC).", "RPBE single point of a molecule in the DFT code, with a search for lower electronic states (7 atoms): 15 s on 8 vCPUs (AMD EPYC).", "rev-vdW-DF2 single points on 3 structures in the DFT code, with a search for lower electronic states (71 atoms): 4,108 s on 16 vCPUs (Intel Xeon).", "optB88-vdW single points on 3 structures in the DFT code, with a search for lower electronic states (71 atoms): 5,692 s on 16 vCPUs (Intel Xeon).", "RPBE single points on 3 structures in the DFT code, with a search for lower electronic states (71 atoms): 4,150 s on 16 vCPUs (Intel Xeon).", "r²SCAN+rVV10 force constants by finite differences in the DFT code, 3 runs (71 atoms): 7,025 to 17,987 s each on 16 vCPUs (Intel Xeon).", "r²SCAN+rVV10 force constants by finite differences in the DFT code (7 atoms): 161 s on 8 vCPUs (AMD EPYC)."]}